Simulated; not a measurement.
{"reaction": "Ga(guan)3 → Ga(guan)2 + guan", "what": "Loss of guan from tris(N,N'-diisopropyl-2-dimethylamidoguanidinato)gallium as a radical, in the gas", "ligands": {"guan": "N,N'-diisopropyl-2-dimethylamidoguanidinato"}, "about": "Each species is calculated as one uncharged molecule in vacuum, in its lowest form found, whatever its form in a real solid, liquid or vapour. Molecules are chosen to fill series, and some have never been made.", "series": ["Loss of guan from M(guan)3 as a radical, in the gas", "Loss of X from GaX3 as a radical, in the gas"], "method": {"program": "The DFT code, in Gaussian basis sets, with all electrons and scalar relativity (X2C).", "structures": "Shapes, conformers and spins were searched with the learned potential OrbMol-v2. The lowest few of each spin were then relaxed in PBE0-D3(BJ), which also gave the harmonic vibrations. That used x2c-TZVPPall on C and H, and the energies' basis on other atoms.", "energies": "Single points on those structures, each with a search for lower electronic states, in x2c-TZVPPall (quadruple zeta from K on) with added diffuse functions, and with no counterpoise correction. Open shells are unrestricted, and so is a singlet where that lowers it. Each species has the spin that is lowest in ωB97M-V, which is the main method. ωB97M(2) is a double hybrid.", "thermal_terms": "An ideal gas at 1 bar, of rigid rotors with PBE0-D3(BJ)'s unscaled harmonic vibrations. The entropy of modes under about 100 cm⁻¹ is damped by Grimme's formula. Only one conformer counts, so entropies and free energies of floppy molecules are rough. All the methods share these terms, and the spin–orbit shift.", "charges_and_bond_orders": "Intrinsic charges and spin populations come from the DFT code's own form of intrinsic atomic orbitals, and bond orders are Wiberg–Mayer indices in similar orbitals.", "spin_orbit_coupling": "Only degenerate radicals' first-order lowering is counted, from their PBE0 orbitals, or for a free atom from the DFT code's built-in PBE atom."}, "check_against_measurements": "This reaction counts as unchecked, as the check had too few cases like it. On 36 measured main-group bond enthalpies (nearly all to H, halogens or alkyls, and none of them to Ga or In), ωB97M-V is off by a mean of 10 kJ/mol (3.1%), and passes the marks that were set beforehand.", "check_of_the_search": "Of 139 random reactions that were searched again, with 2.5 times the effort and other random starts, 0 of 263 species and 2 of 32 saddles came out over 4 kJ/mol lower. The largest fall in a barrier was 41 kJ/mol (13%). The reaction enthalpies moved by a mean of 0.1 kJ/mol (0.04%). That leaves out 1 whose repeat hadn't ended.", "products_less_reactants": {"enthalpy_at_298_K_kJ_per_mol": {"ωB97M-V": 344.7, "PBE0-D3(BJ)": 313.1, "r²SCAN-D4": 297.3, "ωB97M(2)": 336.4}, "agreement": "The 4 values agree on its sign. They span 47 kJ/mol, or 14% of ωB97M-V's.", "its_parts_kJ_per_mol": {"ωB97M-V electronic energy": 357.3, "spin–orbit shift": 0.0, "PBE0-D3(BJ) zero-point energy": -14.4, "heating to 298 K": 1.9}, "PBE0-D3(BJ)_entropy_at_298_K_J_per_mol_K": 259, "ωB97M-V_Gibbs_energy_at_1_bar_kJ_per_mol": {"298 K": 268, "500 K": 216, "700 K": 166}, "D3(BJ)_dispersion's_part_of_PBE0's_value_kJ_per_mol": 84.0}, "the_broken_bond_in_PBE0-D3(BJ)": {"ligand": "guan", "binds": "by 2 of its 2 possible donor atoms", "distances_Å": {"Ga–N": [2.066, 2.11]}, "sum_of_those_bonds'_orders": 0.9, "ligand's_intrinsic_charge_e": -0.3, "ligand's_Bader_charge_e": -0.62, "electronic_energy_to_part_the_unrelaxed_fragments_kJ_per_mol": 437, "their_relaxation_afterwards_kJ_per_mol": {"the rest": -54, "the ligand": -59}}, "ceilings_on_the_rate": {"method": "A rough ceiling, as no path was searched: the equilibrium constant, times the rate at which the two products would rejoin if every collision of hard spheres 5 Å across did so, and at most kT/h. A barrier to rejoining, a change of spin or the need to line up makes the real rate lower, perhaps by powers of ten. It's the forward rate alone, in the high-pressure limit, so a small molecule at a reactor's pressure can be far slower, and a surface far faster. The rates aren't checked against measurements, and an error of 10 kJ/mol changes one 8-fold at 300 °C. The methods share their entropies, whose error can be tenfold too, and isn't in the spread.", "200 °C": {"log10_of_the_rate_per_s": {"ωB97M-V": -15.1, "PBE0-D3(BJ)": -11.6, "r²SCAN-D4": -9.8, "ωB97M(2)": -14.1}, "spread_across_methods_in_powers_of_ten": 5.2, "in_ωB97M-V": {"set_by": "the products' parting", "ΔH_kJ_per_mol": 343, "log10_of_the_prefactor_of_exp(−ΔH/RT)_per_s": 22.8}}, "300 °C": {"log10_of_the_rate_per_s": {"ωB97M-V": -8.5, "PBE0-D3(BJ)": -5.6, "r²SCAN-D4": -4.2, "ωB97M(2)": -7.7}, "spread_across_methods_in_powers_of_ten": 4.3, "in_ωB97M-V": {"set_by": "the products' parting", "ΔH_kJ_per_mol": 342, "log10_of_the_prefactor_of_exp(−ΔH/RT)_per_s": 22.7}}, "400 °C": {"log10_of_the_rate_per_s": {"ωB97M-V": -3.9, "PBE0-D3(BJ)": -1.5, "r²SCAN-D4": -0.2, "ωB97M(2)": -3.3}, "spread_across_methods_in_powers_of_ten": 3.7, "in_ωB97M-V": {"set_by": "the products' parting", "ΔH_kJ_per_mol": 341, "log10_of_the_prefactor_of_exp(−ΔH/RT)_per_s": 22.5}}}, "species": [{"species": "Ga(guan)3", "name": "tris(N,N'-diisopropyl-2-dimethylamidoguanidinato)gallium", "formula": "C27H60GaN9", "spin": "singlet", "starts_relaxed": {"by the learned potential": 60, "by DFT, until clearly higher": 1}, "in_PBE0-D3(BJ)": {"bonds_to_the_centre": [{"ligand": "guan", "count": 1, "binds": "by 2 of its 2 possible donor atoms", "distances_Å": {"Ga–N": [2.066, 2.11]}, "sum_of_those_bonds'_orders": 0.9, "ligand's_intrinsic_charge_e": -0.3}, {"ligand": "guan", "count": 1, "binds": "by 2 of its 2 possible donor atoms", "distances_Å": {"Ga–N": [2.082, 2.088]}, "sum_of_those_bonds'_orders": 0.92, "ligand's_intrinsic_charge_e": -0.28}, {"ligand": "guan", "count": 1, "binds": "by 2 of its 2 possible donor atoms", "distances_Å": {"Ga–N": [2.027, 2.135]}, "sum_of_those_bonds'_orders": 0.91, "ligand's_intrinsic_charge_e": -0.3}], "angles_degrees": {"N–Ga–N": [64, 94, 96, 98, 99, 101, 102, 104, 107, 153, 155, 161]}, "centre's_charge_e": {"intrinsic": 0.88, "Bader": 1.84}, "dipole_moment_D": 0.37, "highest_filled_level_eV": -5.37, "orbital_gap_eV": 5.13, "zero_point_energy_kJ_per_mol": 2290.2, "entropy_at_298_K_J_per_mol_K": 1079, "strongest_harmonic_infrared_bands_[cm⁻¹,km/mol]": [[1552, 480], [1574, 792], [1583, 854], [1590, 334], [2997, 350]], "atoms_Å": "Ga 0.000 0.000 0.000; C -3.806 0.379 1.604; C -3.367 -0.016 0.198; C -3.476 1.202 -0.709; N -2.025 -0.559 0.199; C -1.739 -1.788 -0.198; N -2.675 -2.801 -0.315; C -3.667 -3.048 0.693; C -2.705 -3.685 -1.446; N -0.454 -1.953 -0.501; C 0.199 -3.243 -0.446; C 1.128 -3.399 -1.641; C 0.950 -3.448 0.864; H -3.703 -0.446 2.311; H -3.191 1.206 1.966; H -4.847 0.707 1.608; H -4.061 -0.774 -0.183; H -2.761 1.958 -0.386; H -3.258 0.956 -1.747; H -4.483 1.623 -0.662; H -3.592 -4.084 1.047; H -4.689 -2.895 0.325; H -3.506 -2.391 1.543; H -1.945 -3.394 -2.168; H -3.681 -3.630 -1.943; H -2.535 -4.731 -1.161; H -0.554 -4.034 -0.499; H 0.569 -3.364 -2.578; H 1.673 -4.344 -1.600; H 1.854 -2.585 -1.659; H 1.421 -4.434 0.886; H 0.269 -3.367 1.711; H 1.725 -2.692 0.983; C -1.346 -0.610 -3.383; C -0.244 0.437 -3.295; C 0.983 -0.086 -4.031; N 0.059 0.798 -1.922; C -0.136 2.024 -1.456; N -0.220 3.145 -2.262; C 0.691 3.373 -3.347; C -1.227 4.150 -2.065; N -0.260 2.068 -0.136; C 0.038 3.263 0.624; C 1.422 3.210 1.259; C -1.031 3.498 1.681; H -1.568 -0.837 -4.428; H -1.024 -1.522 -2.883; H -2.262 -0.272 -2.902; H -0.604 1.330 -3.817; H 1.811 0.622 -4.008; H 0.742 -0.298 -5.075; H 1.326 -1.015 -3.572; H 1.180 4.348 -3.227; H 1.463 2.608 -3.349; H 0.194 3.369 -4.326; H -0.795 5.132 -1.833; H -1.834 4.260 -2.972; H -1.888 3.861 -1.252; H 0.040 4.125 -0.049; H 2.186 3.023 0.505; H 1.473 2.408 1.994; H 1.646 4.154 1.763; H -0.814 4.393 2.268; H -1.079 2.648 2.363; H -2.016 3.616 1.226; C 4.091 -1.371 0.235; C 3.415 -0.018 0.033; C 3.400 0.342 -1.440; N 2.063 0.053 0.546; C 1.733 -0.164 1.812; N 2.626 -0.246 2.869; C 3.768 0.614 2.983; C 2.632 -1.401 3.723; N 0.422 -0.303 1.960; C -0.404 -0.099 3.128; C -0.988 -1.408 3.650; C 0.184 0.734 4.262; H 4.100 -1.667 1.285; H 3.572 -2.148 -0.327; H 5.125 -1.334 -0.115; H 4.039 0.735 0.529; H 2.823 -0.388 -2.004; H 4.416 0.367 -1.839; H 2.934 1.316 -1.593; H 4.703 0.148 2.640; H 3.900 0.887 4.035; H 3.606 1.531 2.422; H 3.537 -2.003 3.560; H 1.771 -2.026 3.506; H 2.608 -1.121 4.783; H -1.260 0.466 2.747; H -1.429 -1.969 2.826; H -0.229 -2.033 4.124; H -1.767 -1.211 4.391; H 0.945 0.200 4.829; H -0.618 0.996 4.956; H 0.622 1.661 3.892"}}, {"species": "Ga(guan)2", "name": "bis(N,N'-diisopropyl-2-dimethylamidoguanidinato)gallium", "formula": "C18H40GaN6", "spin": "doublet", "⟨S²⟩_in_ωB97M-V": 0.752, "starts_relaxed": {"by the learned potential": 48, "by DFT, until clearly higher": 1}, "in_PBE0-D3(BJ)": {"bonds_to_the_centre": [{"ligand": "guan", "count": 2, "binds": "by 2 of its 2 possible donor atoms", "distances_Å": {"Ga–N": [2.017, 2.135]}, "sum_of_those_bonds'_orders": 1.03, "ligand's_intrinsic_charge_e": -0.24}], "angles_degrees": {"N–Ga–N": [64, 104, 115, 159]}, "centre's_charge_e": {"intrinsic": 0.49, "Bader": 1.18}, "centre's_intrinsic_spin_population": 0.76, "dipole_moment_D": 2.14, "highest_filled_level_eV": -3.83, "orbital_gap_eV": 2.85, "zero_point_energy_kJ_per_mol": 1523.4, "entropy_at_298_K_J_per_mol_K": 825, "strongest_harmonic_infrared_bands_[cm⁻¹,km/mol]": [[1537, 584], [1585, 806], [3004, 310], [3049, 274], [3123, 205]], "atoms_Å": "Ga 0.000 0.000 0.000; C -0.593 -2.767 -2.411; C -1.258 -1.415 -2.651; C -2.665 -1.400 -2.083; N -0.505 -0.329 -2.049; C 0.773 -0.112 -2.362; N 1.291 -0.272 -3.625; C 2.575 -0.878 -3.854; C 0.495 -0.035 -4.797; N 1.500 0.275 -1.320; C 2.741 1.016 -1.405; C 3.845 0.290 -0.650; C 2.563 2.426 -0.859; H -1.173 -3.576 -2.862; H 0.413 -2.793 -2.835; H -0.512 -2.954 -1.337; H -1.345 -1.272 -3.735; H -3.253 -2.230 -2.478; H -2.631 -1.487 -0.994; H -3.174 -0.469 -2.335; H 2.458 -1.779 -4.470; H 3.265 -0.204 -4.375; H 3.022 -1.173 -2.909; H 1.075 0.551 -5.518; H 0.184 -0.963 -5.293; H -0.392 0.536 -4.528; H 3.031 1.104 -2.457; H 4.789 0.835 -0.718; H 3.573 0.202 0.402; H 4.000 -0.719 -1.036; H 3.512 2.967 -0.876; H 1.841 2.982 -1.457; H 2.201 2.381 0.170; C -1.196 3.076 -1.516; C -1.824 2.676 -0.188; C -3.238 2.158 -0.404; N -1.015 1.675 0.478; C -0.335 1.874 1.602; N -0.647 2.857 2.509; C 0.366 3.493 3.304; C -2.007 3.164 2.868; N 0.675 1.017 1.752; C 1.023 0.478 3.056; C 2.199 -0.466 2.889; C -0.156 -0.237 3.707; H -0.221 3.536 -1.358; H -1.833 3.793 -2.041; H -1.066 2.193 -2.144; H -1.868 3.572 0.439; H -3.859 2.909 -0.895; H -3.209 1.268 -1.034; H -3.713 1.879 0.539; H 0.202 4.576 3.304; H 1.346 3.296 2.874; H 0.361 3.154 4.348; H -2.154 3.001 3.943; H -2.689 2.510 2.333; H -2.269 4.205 2.648; H 1.345 1.279 3.732; H 3.073 0.066 2.510; H 2.466 -0.928 3.842; H 1.947 -1.258 2.179; H -0.488 -1.059 3.068; H -1.000 0.442 3.849; H 0.121 -0.643 4.683"}}, {"species": "guan", "name": "the neutral radical of the N,N'-diisopropyl-2-dimethylamidoguanidinato ligand", "formula": "C9H20N3", "smiles": "CC(C)[N]C(=NC(C)C)N(C)C", "spin": "doublet", "⟨S²⟩_in_ωB97M-V": 0.786}], "run_times": ["search over shapes, conformers and spins, with the learned potential OrbMol-v2, 3 runs (32 to 97 atoms): 256 to 3,647 s each on 4 vCPUs (AMD EPYC).", "PBE0-D3(BJ) relaxations and vibrations, in the DFT code (97 atoms): 117 s on one H200.", "single points in four functionals, with PBE0's charges and bond orders, in the DFT code (97 atoms): 103 s on one H200.", "PBE0-D3(BJ) relaxations and vibrations, in the DFT code (65 atoms): 1,831 s on 32 vCPUs (AMD EPYC).", "single points in four functionals, with PBE0's charges and bond orders, in the DFT code (65 atoms): 718 s on 32 vCPUs (AMD EPYC).", "PBE0-D3(BJ) relaxations and vibrations, in the DFT code (32 atoms): 231 s on 16 vCPUs (AMD EPYC).", "single points in four functionals, with PBE0's charges and bond orders, in the DFT code (32 atoms): 90 s on 16 vCPUs (AMD EPYC).", "PBE0-D3(BJ) single points of the two unrelaxed fragments, in the DFT code (65 atoms): 42 s on 32 vCPUs (AMD EPYC)."]}